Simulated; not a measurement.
{"formula": "Sr2CuIn3", "space_group": "Fmmm", "property": "electric field gradients and quadrupole couplings", "method": {"name": "r²SCAN", "program": "dft", "known_error": "In our tests on 74 crystals, 83 quadrupole couplings of various elements lay typically 10% from the measured ones, and within 25% four times in five, though small ones can be far off."}, "notes": ["The gradients are for atoms at rest. Vzz is the tensor's principal value of largest size. A coupling is the size of eQVzz/h, for the isotope's tabulated quadrupole moment Q (Stone, IAEA, INDC(NDS)-0833, 2021). A site's number counts its element's sites in the structure's order.", "Spin–orbit coupling is left out, which can move the gradients at and beside In. In our tests it moved some heavy elements' by next to nothing, and Bi's in Bi₂Se₃ by over half."], "caution": "Some of these results are doubtful; see the notes after them.", "structure": {"cell": {"a": 8.248, "b": 9.758, "c": 16.927}, "sites": [["Sr", "8f", 0.25, 0.25, 0.25], ["Sr", "8g", 0.2489, 0, 0], ["Cu", "8i", 0, 0, 0.1672], ["In", "8i", 0, 0, 0.3254], ["In", "16m", 0, 0.2391, 0.0875]], "relaxed_in": "r²SCAN", "starting_structure": "a guess, made by putting other elements into a known structure and scaling its cell"}, "values": {"sites": {"Sr1": {"Vzz_1e21_V_per_m2": null}, "Sr2": {"Vzz_1e21_V_per_m2": 0.5, "asymmetry": 0.17, "isotope": "87Sr", "quadrupole_coupling_size_MHz": 3.66, "highest_NQR_line_MHz": 0.609}, "Cu": {"Vzz_1e21_V_per_m2": 5.49, "asymmetry": 0.01, "Vzz_axis": "along a", "isotope": "63Cu", "quadrupole_coupling_size_MHz": 29.2, "highest_NQR_line_MHz": 14.6}, "In1": {"Vzz_1e21_V_per_m2": 18.3, "asymmetry": 0.44, "isotope": "115In", "quadrupole_coupling_size_MHz": 341, "highest_NQR_line_MHz": 55.9}, "In2": {"Vzz_1e21_V_per_m2": 16.3, "asymmetry": 0.49, "isotope": "115In", "quadrupole_coupling_size_MHz": 305, "highest_NQR_line_MHz": 49.8}}}, "ground_state": {"method": "r²SCAN", "program": "dft", "energy_above_hull_meV_per_atom": 78, "magnetic_order": "none"}, "notes_on_the_results": {"notes": ["In 10²¹ V/m², Vzz comes out as −0.17 (asymmetry 0.85) at Sr1. That isn't given as a value, since it changes much with the k-points.", "By Löwdin's projections, Cu's d orbitals hold 9.76 electrons, and dxy + dx²−y² − (dxz + dyz)/2 − dz² is −0.05, with z along the axis of Vzz. These counts move charge from anions to cations, so they compare only between sites with like neighbours, and to about 0.03 electron. A positive imbalance makes Vzz more positive, but uneven p orbitals, which aren't counted, often outweigh it.", "At Sr2, In1 and In2, a coarser mesh of k-points may change the gradient by up to a quarter, or by 0.04 × 10²¹ V/m² where it is small.", "Where the asymmetry is near 1, Vzz's sign and axis say little.", "The remaining notes are on the crystal's structure and ground state.", "Another structure of this formula, one from Alexandria in space group Cm, lies 28 meV per atom below the crystal."]}, "run_times": {"this_property": ["r²SCAN single point with electric field gradients, 2 runs (12 atoms): 14 s (252 k-points) and 29 s (600 k-points) on 16 vCPUs (Intel Xeon).", "r²SCAN single point (12 atoms, 252 k-points): 23 s on 16 vCPUs (Intel Xeon).", "Together these used 18 vCPU-minutes."]}}